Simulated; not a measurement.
{"formula": "Ti2Ni9Sb", "space_group": "P4/mmm", "property": "plasma frequency and Fermi velocity", "method": {"name": "r²SCAN", "program": "The DFT code and BoltzTraP2 26.3.1", "known_error": "In our tests on 28 metals, its plasma frequencies missed the measured ones by 13% in the median and were mostly too high, most of all in the magnets Fe and FeSn, at 1.7 and 2.6 times the measured."}, "notes": ["BoltzTraP2 interpolated the bands from 355 irreducible k-points. The sums over the Fermi surface are at 300 K, without spin–orbit coupling. The plasma frequency is Drude's, unscreened. All electrons are taken to have one mean free path λ, which isn't calculated. Correlations that make electrons heavier are left out."], "values": {"plasma_frequency_eV": 2.01, "rms_fermi_velocity_1e5_m_per_s": 2.21, "resistivity_times_mean_free_path_1e-16_ohm_m2": 28.9, "lowest_plasma_frequency_eV": 1.52, "highest_plasma_frequency_eV": 2.21, "resistivity_times_mean_free_path_along_best_axis_1e-16_ohm_m2": 23.7, "resistivity_times_mean_free_path_along_worst_axis_1e-16_ohm_m2": 51.1}, "structure": {"cell": {"a": 3.618, "c": 10.809}, "sites": [["Ti", "2g", 0, 0, 0.3376], ["Ni", "1c", 0.5, 0.5, 0], ["Ni", "2e", 0, 0.5, 0.5], ["Ni", "2h", 0.5, 0.5, 0.3366], ["Ni", "4i", 0, 0.5, 0.1757], ["Sb", "1a", 0, 0, 0]], "relaxed_in": "r²SCAN", "starting_structure": "a calculated one from the Alexandria database"}, "ground_state": {"method": "r²SCAN", "program": "dft", "energy_above_hull_meV_per_atom": 19, "magnetic_order": "none"}, "notes_on_the_results": {"notes": ["The plasma frequency is 2.21 eV in the ab plane and 1.52 along c, with a root mean square of 2.01. On their own k-mesh, these sums have 0.37 states per eV and atom at the Fermi level.", "The resistivity times λ is 23.7 × 10⁻¹⁶ Ω m² in the ab plane and 51.1 along c, with a harmonic mean of 28.9."]}, "run_times": {"this_property": ["r²SCAN single point with band energies (12 atoms, 324 k-points, bands at 60 k-points): 12 s on 4 vCPUs (AMD EPYC).", "r²SCAN single point with band energies, 4 runs (12 atoms, 324 k-points): from 10 s (bands at 156 k-points) to 18 s (bands at 320 k-points) on 16 vCPUs, summing to 52 s.", "BoltzTraP2, band interpolation and Boltzmann transport, 3 runs (12 atoms, 9 bands): from 3 s (60 irreducible k-points) to 4 s (355 irreducible k-points) on 4 vCPUs (Intel Xeon), summing to 11 s.", "Together these used 15 vCPU-minutes."]}}